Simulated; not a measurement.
{"formula": "KGeO(PO4)", "space_group": "Pna2_1", "property": "point defect", "of": {"defect": "Sb on Ge's site", "site": ["Ge", "4a", 0.1294, 0.498, 0.5641]}, "method": {"name": "r²SCAN supercell at one k-point, searched from several starting structures in PBEsol, relaxed in VASP, given its energies by single points in our DFT code, corrected for its size, and set against HSE06's band edges", "program": "VASP 6.6.1 for the supercells' structures, with our DFT code for their energies, our DFT code for the band edges and the permittivity, and pydefect 0.10.1 for the correction", "known_error": "Twenty donors' levels were 0.15 eV from measured ones on average, but the seven deeper than 0.1 eV were 0.4 off and the worst 1.4; formation energies were 0.5 eV off for Schottky and Frenkel pairs, nearly all in halides, and a like calculation of neutral oxygen vacancies was 0.8 eV off. All those tests but the oxygen vacancies' had VASP's energies for the supercells, and not our DFT code's. The cells weren't relaxed again in our DFT code, which would usually change the energies only slightly. A capture's relaxation and emission peak are more sensitive to that."}, "notes": ["The remaining notes are on the crystal's structure and ground state.", "The gap in r²SCAN is typically 20 to 30% too narrow, by our tests."], "caution": "Some of these results are doubtful; see the notes after them.", "values": {"host_band_gap_eV": 5.64, "stable_charges": [1, -1], "transition_levels": [{"charges": "+1/-1", "above_valence_band_eV": 3.95, "below_conduction_band_eV": 1.69}], "formation_energy_with_fermi_level_at_valence_band_top_eV": {"+1": -2.77, "0": 1.47, "-1": 5.13}, "formation_energy_with_fermi_level_in_mid_gap_eV": 0.05, "growth_for_these_energies": {"favours_the_defect": "most", "chemical_potentials_from_elements_at_0_K_eV": {"Sb": -1.0, "Ge": -2.02}, "in_equilibrium_with": ["solid K₂Sb₃O(PO₄)₃ (structure by analogy)", "solid K₃SbO(PO₄)₂ (structure by analogy)", "solid KSb₂O₄(PO₄) from the Materials Project"]}, "capture_of_a_carrier": {"charge_before": -1, "captures": "hole", "zero_phonon_line_eV": 3.67, "relaxation_energy_eV": 1.63, "mean_phonon_energy_meV": 64, "huang_rhys_factor": null, "classical_barrier_to_nonradiative_capture_eV": 0.63, "emission_peak_if_radiative_eV": 2.03, "emission_width_at_300_K_eV": 0.83}}, "structure": {"cell": {"a": 12.619, "b": 6.305, "c": 10.069}, "sites": [["K", "4a", 0.1087, 0.1889, 0], ["K", "4a", 0.1192, 0.779, 0.253], ["Ge", "4a", 0.1294, 0.498, 0.5641], ["Ge", "4a", 0.2489, 0.754, 0.8131], ["P", "4a", 0.0024, 0.6668, 0.8144], ["P", "4a", 0.1799, 0.0037, 0.5623], ["O", "4a", 0.0141, 0.4831, 0.4336], ["O", "4a", 0.0172, 0.5262, 0.6899], ["O", "4a", 0.0986, 0.812, 0.837], ["O", "4a", 0.0957, 0.1933, 0.2912], ["O", "4a", 0.1098, 0.1961, 0.5934], ["O", "4a", 0.109, 0.8115, 0.5323], ["O", "4a", 0.2235, 0.4668, 0.4302], ["O", "4a", 0.2298, 0.5465, 0.6881], ["O", "4a", 0.243, 0.46, 0.1773], ["O", "4a", 0.2456, 0.5413, 0.9432]], "relaxed_in": "r²SCAN", "starting_structure": "a measured one from the Crystallography Open Database"}, "ground_state": {"method": "r²SCAN", "program": "our DFT code", "energy_above_hull_meV_per_atom": 0, "magnetic_order": "none"}, "notes_on_the_results": {"notes": ["Charges from +1 to −1 were calculated, in a supercell of 128 atoms whose images lie 11.9 Å apart. There, at one mean-value k-point, away from Γ, VASP relaxed 13 defect structures with PBEsol, and then, with r²SCAN, the best at each charge that the defect held. A relaxation stops, often at its first step in the second functional, once it is predicted to gain under 4 meV more in the first or 8 meV in the second, and that gain is counted. One that runs out of steps may have up to 50 meV left. The size correction (after Kumagai and Oba) uses a static permittivity of 7.8 to 8.9 by axis. Of two sites it is on the one that is lowest at a charge of +1, by 0.12 eV in PBEsol. Its other charges were started only there, and on another site its levels may differ.", "Aligned by the mean electrostatic potential, HSE06's valence-band top lies 0.88 eV below r²SCAN's, and its conduction-band bottom 0.38 eV above r²SCAN's, whose gap is 4.38 eV with the supercell's settings. Unless it is said below, a deep level stays put while those edges move, so its depth changes by that edge's shift.", "The formation energies and levels are from single points in our DFT code with r²SCAN, at the same k-point, on the structures that VASP relaxed: the perfect cell's and the defect's at charges of +1, 0 and −1. The elements' energies are our DFT code's too, as the chemical potentials are. The structures, the spins, the orbitals that decide which states count and the relaxation that follows a capture are VASP's. So are r²SCAN's own gap and band edges above, and the energy by which the perfect crystal traps a carrier, which therefore compares only roughly with the energies here.", "The level (+1/−1) takes more than one electron at once (negative U), and there the charge 0 lies 0.29 eV higher.", "At a charge of +1, it has 6 O at 1.90 to 2.05 Å, where Ge had 6 O at 1.80 to 2.02 Å. At a charge of −1, it has 5 O at 2.01 to 2.36 Å, where Ge had 6 O at 1.80 to 2.02 Å (of which 1 O is now 2.52 Å away), and lies 0.3 Å off the site, and 2 O atoms have moved 1.1 to 1.3 Å away from the defect's site.", "At a charge of −1 the defect can capture a hole from the valence-band top, which frees 3.67 eV. The atoms then move, by 9.2 amu^½ Å in mass-weighted distance, and give 1.63 eV to phonons, so the emission peaks at 2.03 eV. Of that relaxation, 0.38 eV is the correction for the cell's size, mostly for the ions' polarisation beyond it. The motion and its forces are only those within the cell. By the forces that set off that motion, the phonons' mean energy is 64 meV, and so the Huang–Rhys factor is 25. That makes the band 0.76 eV wide at half its height in the cold, and 0.83 eV at 300 K. The two states' parabolas cross 0.63 eV up, which is the classical barrier to capture without light. Any error in HSE06's gap passes into these energies. This capture is at the level (0/−1), 3.67 eV above the valence-band top and 1.98 eV below the conduction-band bottom. That isn't among the levels above, since the state at a charge of 0 misses being stable by 0.29 eV where it comes nearest. In that state, with one unpaired electron and 35% of the atoms' spin on one Sb, it has 6 O at 1.97 to 2.20 Å, where Ge had 6 O at 1.80 to 2.02 Å. Stiff modes rule the phonons' mean energy, and far softer ones the atoms' motion, so that Huang–Rhys factor can't be trusted. The hole is taken from its band's edge, though by this method it first traps itself in this crystal, by 1.18 eV, which would lower the zero-phonon line by as much. In our tests in GaN, this method's emission peaks were 0.15 to 0.9 eV too low.", "O₂ is taken as no richer than at 1000 K and 1 bar, and all else is at 0 K. With the Fermi level less than 2.77 eV above the valence-band top, or less than 0.51 eV below the conduction-band bottom, its energy is below zero, so it would form until it had pushed the Fermi level back.", "Only the nearest neighbours are listed, so longer bonds may be left out. HSE06 often makes so wide a gap too narrow, by a few tenths of an eV or, in the widest, by over 2 eV, so levels may lie further from one edge or both than is given, and one just inside the true gap may be missed. The edges' error also passes into the formation energies of charged states, and of those with a shallow or localised carrier."]}, "run_times": {"this_property": ["Our DFT code, r²SCAN single point (64 atoms, 12 k-points): 59 s on 4 vCPUs (Intel Xeon).", "Our DFT code, HSE06 single point (64 atoms, 12 k-points): 2.4 min on 32 vCPUs (AMD EPYC).", "Our DFT code, r²SCAN single point with band energies (64 atoms, 45 k-points, bands at 4 k-points): 45 s on 16 vCPUs (Intel Xeon).", "Our DFT code, r²SCAN DFPT Γ-point phonons, permittivity and Born charges with their ground state (64 atoms, 12 k-points, further k-points of its own for the field's response): 5.9 min on 16 vCPUs (Intel Xeon).", "pydefect, finite-size charge corrections, 13 runs: 2 to 5 s each on 4 vCPUs (AMD EPYC), summing to 33 s.", "Our DFT code, r²SCAN single point, 4 runs (128 atoms, 1 k-point): from 73 s to 4.7 min (spin-polarised) on 4 vCPUs (Intel Xeon), summing to 9.8 min.", "Its runs, timed or not, include those on the perfect crystal, and any on an element, but not those behind its hull of competing phases."]}}